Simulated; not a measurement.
{"series": "Zr through openings in monolayer 1T-PtSe₂", "what_changes": "the opening", "about": "These values are gathered from the members' own records, and the series may have further members that aren't given here. A pair of members is compared in the methods that have both. The methods disagree on it if two put it in opposite orders, each by more than any stated margin, and it's otherwise too close to tell if one is within that margin. Signs are counted likewise. A percentage is null where the mean size is within the margin. Agreement between methods doesn't show that they're right.", "quantities": [{"quantity": "the barrier for one neutral atom to pass through, from where it lands on the upper face (0 where it falls into the opening; a low one can hide a deep trap, as it leaves out the energy to get away), in eV"}, {"quantity": "the atom's binding energy in the deepest minimum that was found at the opening with the sheet's atoms in their places, from the free atom (positive where it binds), in eV", "methods_and_checks": ["Plane-wave PAW DFT in our DFT code, on a neutral, free-standing sheet. r²SCAN+rVV10 (in TaS₂ and NbS₂, rev-vdW-DF2) relaxed the minima and paths, which the learned potential PET-MAD-S 1.6 proposed, and the other functionals are single points at its structures. The barriers are unchecked, as we found no measured one for a metal's passage through a known opening. Against related measurements, mostly on supported sheets or bulk crystals, r²SCAN+rVV10 missed two of our marks. Taking a top under the free atom's energy plus 0.3 eV as passable, it gave 4 of 5 reported outcomes (3 of them inferred with DFT's help), but not the only one that was blocked, Au at bilayer silica. For K on graphene it gave a binding 46% (0.46 eV) stronger, and a height just over 7% lower, than those on graphite, against marks of 25% and 7%. It met our marks on 6 bond lengths in graphene's holes (1.2% off on average; 4 are EXAFS fits of N-doped carbon powders) and on adatoms' sites and magnetism (5 of 6 right, but not Co's site). The search can miss a lower path or minimum. A second one, with other random starts and twice the effort, moved 5 of 58 random cases' barriers by over 0.1 eV: one down by 0.4 eV (53%), and four up by 8 to 14%. Another learned potential led DFT to a barrier over 0.1 eV lower in 2 of 27 (by 4 to 5%), and to such a deeper minimum in 1 of 28 (by 7% of its binding). Cells about twice as large moved 10 barriers by 0.05 eV on average (1.5% of their mean, but 45% of the smallest), and their binding energies by up to 7%, though the cases that depend most on the k-mesh weren't among them. In 4 cases VASP, on the same structures, differed by up to 0.02 eV in the barrier (at most 8%) and up to 0.13 eV in the binding energy (29% of that one)."], "members": [{"member": "no defect", "note": "In its deepest minimum the guest has taken the site of one Pt, which it has pushed 2.0 Å away. That minimum still counts, as that atom keeps at least half of its bonds.", "r²SCAN+rVV10": 7.23, "HSE06+rVV10": 7.49, "rev-vdW-DF2": 7.48, "RPBE": 6.74}, {"member": "one Pt vacancy", "note": "The finer k-mesh moved r²SCAN+rVV10's binding energy from 11.91 to 12.31 eV, so it probably depends on the cell's size too.", "r²SCAN+rVV10": 12.31, "HSE06+rVV10": 12.82, "rev-vdW-DF2": 11.82, "RPBE": 11.0}, {"member": "one Se vacancy in the upper face", "note": "In r²SCAN+rVV10 a minimum with an atom of the sheet out of its place lies 1.2 eV deeper. The finer k-mesh moved r²SCAN+rVV10's barrier from 3.39 to 3.64 eV, so it probably depends on the cell's size too.", "r²SCAN+rVV10": 7.55, "HSE06+rVV10": 7.9, "rev-vdW-DF2": 7.54, "RPBE": 6.51}, {"member": "two Se vacancies, one in each face and as close as they can be", "note": "In r²SCAN+rVV10 a minimum with an atom of the sheet out of its place lies 1.44 eV deeper. In its deepest minimum the guest has taken the site of one Pt, which it has pushed 2.0 Å away. That minimum still counts, as that atom keeps at least half of its bonds. The finer k-mesh moved r²SCAN+rVV10's barrier from 0.45 to 0.24 eV, so it probably depends on the cell's size too. Another drop relaxed straight into the path's minimum at 0.71 Å, which in r²SCAN+rVV10 is 0.04 eV over the landing on Γ but 0.23 eV under it on the finer k-mesh. From there no barrier into the trap was found, so the one given holds only for an atom that stops at 1.28 Å.", "r²SCAN+rVV10": 8.0, "HSE06+rVV10": 8.24, "rev-vdW-DF2": 8.13, "RPBE": 7.33}], "agreement": {"margin": 0.1, "all methods": {"on_each_member's_sign": {"agree": 4, "disagree": 0}, "on_each_pair's_order": {"agree": 5, "disagree": 1}}, "HSE06+rVV10 against r²SCAN+rVV10": {"on_each_member's_sign": {"agree": 4, "disagree": 0}, "on_each_pair's_order": {"agree": 6, "disagree": 0}, "mean_difference": 0.34, "mean_absolute_difference_as_percent_of_the_mean_size": 3.9, "mean_absolute_difference_in_changes_between_members_as_percent_of_their_mean_size": 5.7}, "rev-vdW-DF2 against r²SCAN+rVV10": {"on_each_member's_sign": {"agree": 4, "disagree": 0}, "on_each_pair's_order": {"agree": 5, "disagree": 0, "too_close_to_tell": 1}, "mean_difference": -0.03, "mean_absolute_difference_as_percent_of_the_mean_size": 2.5, "mean_absolute_difference_in_changes_between_members_as_percent_of_their_mean_size": 15.0}, "RPBE against r²SCAN+rVV10": {"on_each_member's_sign": {"agree": 4, "disagree": 0}, "on_each_pair's_order": {"agree": 5, "disagree": 1}, "mean_difference": -0.878, "mean_absolute_difference_as_percent_of_the_mean_size": 10.0, "mean_absolute_difference_in_changes_between_members_as_percent_of_their_mean_size": 18.0}}}]}